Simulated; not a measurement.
{"material": "amorphous HfSiO₄", "defect": "Fe in place of Si", "method": "These results are calculated by density functional theory, in the hybrid HSE06 unless a key names another functional. The film is modelled by 6 periodic cells, with no surface, which were chosen from 8 for a low energy, a wide gap and few dangling bonds. First the learned potential PET-MAD-S 1.6 quenched them from the melt at about 70 K/ps, with springs to keep hot anions from pairing. r²SCAN then aged each by keeping whichever of over 100 local disturbances lowered it, and r²SCAN+rVV10 relaxed it to zero stress. Plain r²SCAN then relaxed its atoms once more. Each site is a random Si atom of a cell. The film only relaxes about the defect, and isn't melted or annealed with it, so an impurity that was there during growth may be bonded otherwise. Our plane-wave PAW DFT code relaxed each charge at fixed volume and spin, first in r²SCAN (500 eV) from distorted starts and from the neighbouring charges' structures, and then in HSE06 (450 eV) from the best of those, at Γ. Spin–orbit coupling and zero-point motion are left out. Charged cells have Kumagai and Oba's correction, and vertical levels that of Gake et al., both in our own code, with the film's dielectric constants from perturbation theory in r²SCAN, at Γ in one to three of its cells.", "known_error": "In our tests, mostly on vacancies, H and main-group guests in oxides and nitrides, a site's thermodynamic level in HSE06 moved by 0.05 eV in VASP at the same structures (root mean square), by 0.2 in a cell four times as large, and by 0.2 with 60% more starts, which moved a mean of six sites by 0.1. Most hardly moved, and a few by 1 eV or more. Those starts moved HSE06's vertical levels by 0.4 eV, and formation energies in both HSE06 and r²SCAN by 0.2, apart from two sites in Si₃N₄. Where we compared them, HSE06's gaps of such cells lay from about 1.5 eV under measured ones (SiO₂ and AlN) to about 1 over (Nb₂O₅), so whether a level near an edge is in a real film's gap isn't settled.", "check_against_measurements": "In HSE06, eleven vertical levels in amorphous oxides were 0.9 eV from measured absorption, photoemission and detrapping energies (root mean square), which misses our bar of 0.6, though an absorption also has the attraction that these leave out. The error in a change was 1.2 eV, against 2.1 for predicting none. HSE06's thermodynamic levels in two silicate glasses failed against redox potentials in melts: under 80% of pairs were in order, and changes were worse than predicting none. A melt compensates each charge and these cells don't, and the errors follow the defect's charge, by about 1 eV for each unit.", "warnings": [], "definitions": "A level is the Fermi level at which two relaxed charges are equal in energy, whatever barrier lies between them. A vertical level keeps the atoms of its first charge, and has no attraction between electron and hole. Each method's edges are its own highest filled and lowest empty levels of the same cell with nothing added. They can be tail states, and they and the film's own traps can lie on the miscoordinated atoms that a fast quench leaves. U is the level at which a charge gains an electron less that at which it loses one. It is given only at sites where every carrier is on or beside the defect, and the spin on the Fe changes in both steps with no bond between anions made or broken, so its mean needn't be the difference of the mean levels. A carrier counts as spread if under about half of it lies in a sphere of 15 atoms' volume. So small a cell can't hold a shallow, hydrogen-like state. A state with no unpaired electron is spin-restricted. Each method has its own state of each charge, which is the lowest that it found, except that one with a spread carrier has to be 0.7 eV lower to count, and one with a carrier trapped elsewhere 0.5 eV. Charges that weren't tried can be lower, as the film itself can trap further carriers. A bond is any contact within 0.45 Å of the covalent radii's sum that no third atom bridges at over 80°. Formation energies have the Fermi level at the method's own valence edge, and exchange atoms with bcc Fe and Si. They leave out what the glass itself gained, where undoing the defect shows a gain. If the Fe held all the change, its formal valence would be the charge plus 4.", "charges_tried": ["+1", "0", "−1", "−2", "−3"], "sites": 6, "levels": [{"charges": "+1/0", "above_valence_edge_in_hse06_ev": {"mean": 1.03, "standard_deviation": 0.64, "sites": 6}, "below_conduction_edge_in_hse06_ev": {"mean": 4.91, "standard_deviation": 0.69, "sites": 6}, "above_valence_edge_by_site_in_hse06_ev": [1.3, 0.42, 0.5, 2.06, 0.6, 1.31], "above_valence_edge_where_all_carriers_are_on_or_beside_the_defect_in_hse06_ev": {"mean": 0.83, "standard_deviation": 0.44, "sites": 5}, "above_valence_edge_in_r2scan_ev": {"mean": 0.38, "standard_deviation": 0.11, "sites": 6}, "notes_on_hse06": ["At 1 of the 6 sites the spin changes on the atoms beside the Fe, and hardly on the Fe itself.", "At 1 of the 6 sites a carrier lies mainly on the film's atoms beyond the defect's first neighbours at charge +1, in a trap that the film has anyway or that the defect made."]}, {"charges": "0/−1", "above_valence_edge_in_hse06_ev": {"mean": 1.51, "standard_deviation": 0.27, "sites": 6}, "below_conduction_edge_in_hse06_ev": {"mean": 4.43, "standard_deviation": 0.25, "sites": 6}, "above_valence_edge_by_site_in_hse06_ev": [1.53, 1.57, 1.7, 1.11, 1.84, 1.28], "above_valence_edge_in_r2scan_ev": {"mean": 1.3, "standard_deviation": 0.27, "sites": 6}}, {"charges": "−1/−2", "above_valence_edge_in_hse06_ev": {"mean": 4.15, "standard_deviation": 0.36, "sites": 6}, "below_conduction_edge_in_hse06_ev": {"mean": 1.79, "standard_deviation": 0.38, "sites": 6}, "above_valence_edge_by_site_in_hse06_ev": [4.16, 4.36, 3.78, 3.83, 4.73, 4.02], "above_valence_edge_in_r2scan_ev": {"mean": 3.49, "standard_deviation": 0.38, "sites": 6}}, {"charges": "−2/−3", "above_valence_edge_in_hse06_ev": {"mean": 5.66, "standard_deviation": 0.34, "sites": 6}, "below_conduction_edge_in_hse06_ev": {"mean": 0.28, "standard_deviation": 0.33, "sites": 6}, "above_valence_edge_by_site_in_hse06_ev": [5.64, 5.73, 5.62, 5.66, 6.19, 5.1], "above_valence_edge_where_all_carriers_are_on_or_beside_the_defect_in_hse06_ev": {"mean": 5.77, "standard_deviation": 0.24, "sites": 5}, "above_valence_edge_in_r2scan_ev": {"mean": 4.61, "standard_deviation": 0.26, "sites": 6}, "notes_on_hse06": ["At 1 of the 6 sites it lies above the conduction edge, so charge −3 is at best metastable.", "At 1 of the 6 sites a carrier lies mainly on the film's atoms beyond the defect's first neighbours at charge −3, in a trap that the film has anyway or that the defect made."]}, {"charges": "+1/−1", "above_valence_edge_in_hse06_ev": {"mean": 1.27, "standard_deviation": 0.21, "sites": 6}, "below_conduction_edge_in_hse06_ev": {"mean": 4.67, "standard_deviation": 0.27, "sites": 6}, "above_valence_edge_by_site_in_hse06_ev": [1.42, 1.0, 1.1, 1.59, 1.22, 1.3], "above_valence_edge_where_all_carriers_are_on_or_beside_the_defect_in_hse06_ev": {"mean": 1.21, "standard_deviation": 0.16, "sites": 5}, "above_valence_edge_in_r2scan_ev": {"mean": 0.84, "standard_deviation": 0.12, "sites": 6}, "notes_on_hse06": ["At 1 of the 6 sites a carrier lies mainly on the film's atoms beyond the defect's first neighbours at charge +1, in a trap that the film has anyway or that the defect made."]}], "vertical_levels": [{"from_charge": "+1", "to_charge": "0", "above_valence_edge_in_hse06_ev": {"mean": 2.68, "standard_deviation": 1.31, "sites": 5}, "below_conduction_edge_in_hse06_ev": {"mean": 3.26, "standard_deviation": 1.37, "sites": 5}, "above_valence_edge_by_site_in_hse06_ev": [3.88, 1.65, 1.82, null, 1.72, 4.31], "notes_on_hse06": ["At 1 of the 6 sites there is no value, as a carrier lay away from the defect, the orbital nearest the gap wasn't the defect's, the changed state wasn't found on it, or a calculation failed. The mean leaves such sites out."]}, {"from_charge": "0", "to_charge": "+1", "above_valence_edge_in_hse06_ev": {"mean": -0.32, "sites": 1}, "below_conduction_edge_in_hse06_ev": {"mean": 6.24, "sites": 1}, "above_valence_edge_by_site_in_hse06_ev": [null, null, null, null, -0.32, null], "notes_on_hse06": ["At 5 of the 6 sites there is no value, as a carrier lay away from the defect, the orbital nearest the gap wasn't the defect's, the changed state wasn't found on it, or a calculation failed. The mean leaves such sites out.", "At 1 of the 6 sites it lies within the valence band."]}, {"from_charge": "0", "to_charge": "−1", "above_valence_edge_in_hse06_ev": {"mean": 3.09, "standard_deviation": 0.29, "sites": 6}, "below_conduction_edge_in_hse06_ev": {"mean": 2.85, "standard_deviation": 0.27, "sites": 6}, "above_valence_edge_by_site_in_hse06_ev": [3.0, 3.2, 3.33, 2.57, 3.35, 3.1]}, {"from_charge": "−1", "to_charge": "0", "above_valence_edge_in_hse06_ev": {"mean": 0.28, "standard_deviation": 0.16, "sites": 5}, "below_conduction_edge_in_hse06_ev": {"mean": 5.67, "standard_deviation": 0.17, "sites": 5}, "above_valence_edge_by_site_in_hse06_ev": [null, 0.24, 0.29, 0.15, 0.55, 0.17], "notes_on_hse06": ["At 1 of the 6 sites there is no value, as a carrier lay away from the defect, the orbital nearest the gap wasn't the defect's, the changed state wasn't found on it, or a calculation failed. The mean leaves such sites out."]}, {"from_charge": "−1", "to_charge": "−2", "above_valence_edge_in_hse06_ev": {"mean": 5.62, "standard_deviation": 0.43, "sites": 6}, "below_conduction_edge_in_hse06_ev": {"mean": 0.32, "standard_deviation": 0.38, "sites": 6}, "above_valence_edge_by_site_in_hse06_ev": [5.31, 5.86, 6.18, 5.1, 5.93, 5.32], "notes_on_hse06": ["At 2 of the 6 sites it lies within the conduction band."]}, {"from_charge": "−2", "to_charge": "−1", "above_valence_edge_in_hse06_ev": {"mean": 2.63, "standard_deviation": 0.62, "sites": 6}, "below_conduction_edge_in_hse06_ev": {"mean": 3.31, "standard_deviation": 0.67, "sites": 6}, "above_valence_edge_by_site_in_hse06_ev": [2.96, 2.7, 1.55, 2.55, 3.44, 2.57]}, {"from_charge": "−3", "to_charge": "−2", "above_valence_edge_in_hse06_ev": {"mean": 4.22, "standard_deviation": 0.29, "sites": 5}, "below_conduction_edge_in_hse06_ev": {"mean": 1.74, "standard_deviation": 0.29, "sites": 5}, "above_valence_edge_by_site_in_hse06_ev": [4.06, 3.84, 4.49, 4.51, 4.2, null], "notes_on_hse06": ["At 1 of the 6 sites there is no value, as a carrier lay away from the defect, the orbital nearest the gap wasn't the defect's, the changed state wasn't found on it, or a calculation failed. The mean leaves such sites out."]}], "u_by_charge_in_hse06_ev": {"0": {"mean": 1.22, "standard_deviation": 0.03, "sites": 2}, "−1": {"mean": 2.64, "standard_deviation": 0.29, "sites": 6}, "−2": {"mean": 1.6, "standard_deviation": 0.22, "sites": 5}}, "states_in_hse06": [{"charge": "+1", "sites_by_where_its_carriers_lie": {"on or beside the defect": 5, "some trapped elsewhere in the film": 1}, "sites_where_it_is_the_lowest_of_the_charges_tried_somewhere_in_the_gap": 6, "sites_by_unpaired_electrons": {"5": 3, "3": 3}, "sites_by_element_with_most_spin": {"Fe": 6}, "sites_with_a_new_bond_between_anions": {"O–O": 3}, "the_guests_spin_and_bonds_are_of": "the 5 of these sites with no carrier elsewhere", "spin_on_the_added_Fe_where_the_state_has_unpaired_electrons": {"mean": 3.43, "standard_deviation": 0.77, "sites": 5}, "bonds_of_the_added_Fe": {"O": {"mean_number": 4.6, "mean_length_angstrom": 1.85}}, "formation_energy_in_r2scan_ev": {"mean": 5.22, "standard_deviation": 0.59, "sites": 6}}, {"charge": "0", "sites_by_where_its_carriers_lie": {"on or beside the defect": 6}, "sites_where_it_is_the_lowest_of_the_charges_tried_somewhere_in_the_gap": 4, "sites_by_unpaired_electrons": {"4": 6}, "sites_by_element_with_most_spin": {"Fe": 6}, "spin_on_the_added_Fe_where_the_state_has_unpaired_electrons": {"mean": 3.42, "standard_deviation": 0.04, "sites": 6}, "bonds_of_the_added_Fe": {"O": {"mean_number": 4.3, "mean_length_angstrom": 1.8}}, "formation_energy_in_r2scan_ev": {"mean": 5.6, "standard_deviation": 0.54, "sites": 6}}, {"charge": "−1", "sites_by_where_its_carriers_lie": {"on or beside the defect": 6}, "sites_where_it_is_the_lowest_of_the_charges_tried_somewhere_in_the_gap": 6, "sites_by_unpaired_electrons": {"5": 6}, "sites_by_element_with_most_spin": {"Fe": 6}, "spin_on_the_added_Fe_where_the_state_has_unpaired_electrons": {"mean": 4.2, "standard_deviation": 0.03, "sites": 6}, "bonds_of_the_added_Fe": {"O": {"mean_number": 4.3, "mean_length_angstrom": 1.9}}, "formation_energy_in_r2scan_ev": {"mean": 6.9, "standard_deviation": 0.54, "sites": 6}}, {"charge": "−2", "sites_by_where_its_carriers_lie": {"on or beside the defect": 6}, "sites_where_it_is_the_lowest_of_the_charges_tried_somewhere_in_the_gap": 6, "sites_by_unpaired_electrons": {"4": 6}, "sites_by_element_with_most_spin": {"Fe": 6}, "spin_on_the_added_Fe_where_the_state_has_unpaired_electrons": {"mean": 3.65, "standard_deviation": 0.02, "sites": 6}, "bonds_of_the_added_Fe": {"O": {"mean_number": 4.2, "mean_length_angstrom": 2.0}}, "formation_energy_in_r2scan_ev": {"mean": 10.39, "standard_deviation": 0.49, "sites": 6}}, {"charge": "−3", "sites_by_where_its_carriers_lie": {"on or beside the defect": 5, "some trapped elsewhere in the film": 1}, "sites_where_it_is_the_lowest_of_the_charges_tried_somewhere_in_the_gap": 5, "sites_by_unpaired_electrons": {"3": 5, "5": 1}, "sites_by_element_with_most_spin": {"Fe": 6}, "the_guests_spin_and_bonds_are_of": "the 5 of these sites with no carrier elsewhere", "spin_on_the_added_Fe_where_the_state_has_unpaired_electrons": {"mean": 3.16, "standard_deviation": 0.09, "sites": 5}, "bonds_of_the_added_Fe": {"O": {"mean_number": 3.2, "mean_length_angstrom": 1.97}}, "formation_energy_in_r2scan_ev": {"mean": 15.0, "standard_deviation": 0.63, "sites": 6}}], "film": {"cells": 6, "atoms_in_a_cell": {"Hf": 18, "O": 72, "Si": 18}, "atoms_of_all_its_cells_by_number_of_bonds_in_r2scan": {"Hf": {"5": 20, "6": 59, "7": 25, "8": 4}, "O": {"2": 219, "3": 196, "4": 17}, "Si": {"4": 107, "5": 1}}, "density_in_r2scan_rvv10_g_per_cm3": 5.42, "static_dielectric_constant_in_r2scan": 9.19, "electronic_dielectric_constant_in_r2scan": 3.09, "gap_in_hse06_ev": 5.94, "gap_in_r2scan_ev": 4.77, "cells_found_to_trap_one_hole_stably_with_nothing_added_in_hse06": "6 of 6", "level_of_that_hole_above_valence_edge_in_hse06_ev": {"mean": 0.82, "standard_deviation": 0.19, "sites": 6}, "cells_found_to_trap_one_electron_stably_with_nothing_added_in_hse06": "6 of 6", "level_of_that_electron_above_valence_edge_in_hse06_ev": {"mean": 5.36, "standard_deviation": 0.13, "sites": 6}}, "run_times": ["a batch of r²SCAN relaxations in our DFT code, 148 runs (108 atoms): 13 to 1,405 s each on 16 vCPUs (AMD EPYC).", "a batch of HSE06 relaxations in our DFT code, 45 runs (108 atoms): 51 to 3,515 s each on 16 vCPUs (AMD EPYC, Intel Xeon).", "a batch of HSE06 single points in our DFT code, 6 runs (108 atoms): 591 to 2,382 s each on 16 vCPUs (AMD EPYC)."]}